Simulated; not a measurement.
{"title": "Cd dissolved in RuAl", "series": ["Cd in intermetallic compounds, on a host atom's site", "Guests in RuAl, on the Al site", "Guests in RuAl, on the Ru site"], "method": "Plane-wave PAW DFT in our DFT code, in a neutral periodic cell of the ideal crystal, of fixed size, at 0 K, with no zero-point energy or spin–orbit coupling. The learned potential PET-MAD-S 1.6 proposed starting structures, and gives none of the values. r²SCAN relaxed them with quicker settings: a 2×2×2 k-mesh, a smearing of 0.2 eV, coarser grids, larger cores for a host's late metals, and plane waves that fade out around 390 eV. r²SCAN's energies are single points at those structures, on a 5×5×5 mesh (interpolated from a coarser one) with that cutoff at 450 eV and a search for lower electronic and magnetic states, and are extrapolated from a smearing of 0.1 eV to none. PBEsol, RPBE and optB86b-vdW gave single points on the coarse mesh, with spin only where r²SCAN has moments and with those structures stretched to each one's own lattice, and take r²SCAN's correction for the mesh.", "definitions": "A solution energy is that of putting one guest atom in the crystal, and is positive where that costs energy. The guest comes from hexagonal close-packed Cd. A removed host atom goes to a reservoir at either of two limits. Each is where the host meets that pure element (hexagonal close-packed Ru; face-centred cubic Al) or, if that comes first, where the other element's vacancies cost nothing. Each method has its own limits, which are named as in r²SCAN. These are outer bounds, which ignore antisites, the host's other compounds and any that the guest would form. A relaxation volume is by how much the defect would swell a free crystal, from the cell's pressure. The strain energy is roughly what that swelling would take off the solution energy, and hasn't been taken off. A route's highest saddle includes the making of any vacancy, and so is its activation energy in equilibrium, along its easiest direction. Routes and sites that aren't listed aren't compared, and may be lower.", "known_errors": "These solution energies haven't been checked against measurements. In compounds, activation energies were on average 51% off the measured ones, and 9 of 10 were too high. That misses our mark for the values. In tests, a final mesh 1.6 times as dense moved 9 solution energies by 0.03 eV on average (0.9% of their size, and 0.06 eV at most). Cells of twice the size moved 15 solution energies by 0.05 eV on average (1.4% of their size, and 0.19 eV at most). VASP in our DFT code's place moved 9 solution energies by 0.01 eV on average (0.3% of their size, and 0.03 eV at most).", "doubts": ["Some of these results are doubtful; see the notes after them."], "host": {"name": "RuAl", "structure": "CsCl type", "space_group": "Pm-3m (221)", "r²SCAN lattice constants, Å": [2.983, 2.983, 2.983], "r²SCAN bulk modulus, GPa": 220, "supercell": "108 sites, at least 12.66 Å from their images", "formation energy, eV per atom": {"r²SCAN": -0.71, "PBEsol": -0.63, "RPBE": -0.63, "optB86b-vdW": -0.63}, "r²SCAN mean Bader charges, e": {"Ru": -2.12, "Al": 2.12}, "r²SCAN chemical potentials, in eV from the pure elements'": {"Ru-rich": {"Ru": 0.0, "Al": -1.42}, "Al-rich": {"Ru": -1.42, "Al": 0.0}}}, "sites": {"on the Ru site": {"solution energy, eV": {"against pure Ru": {"r²SCAN": 0.97, "PBEsol": 0.97, "RPBE": 1.15, "optB86b-vdW": 1.01}, "Ru-rich": {"r²SCAN": 0.97, "PBEsol": 0.97, "RPBE": 1.15, "optB86b-vdW": 1.01}, "Al-rich": {"r²SCAN": -0.45, "PBEsol": -0.29, "RPBE": -0.12, "optB86b-vdW": -0.25}}, "agreement": "r²SCAN, PBEsol, RPBE and optB86b-vdW put its value against pure Ru from 0.97 to 1.15 eV, a spread of 19% of r²SCAN's value.", "in r²SCAN": {"guest's nearest atoms' distances, Å": {"Al": [2.74, 2.74, 2.74, 2.74, 2.74, 2.74, 2.74, 2.74], "Ru": [2.93, 2.93, 2.93, 2.93, 2.93, 2.93]}, "guest's Bader charge, e": -0.5, "guest's Bader volume, Å³": 17.8, "guest's moment, μB": 0.0, "relaxation volume, Å³": 6.3, "those distances in the perfect crystal, Å": {"Al": [2.58, 2.58, 2.58, 2.58, 2.58, 2.58, 2.58, 2.58], "Ru": [2.98, 2.98, 2.98, 2.98, 2.98, 2.98]}, "guest's distance from the site, Å": 0.0, "largest move of a host atom, Å": 0.15, "strain energy of the fixed cell, eV": 0.02, "atoms around the guest (x y z from it, Å)": "Al 1.58 1.58 1.58; Al -1.58 1.58 1.58; Al 1.58 -1.58 -1.58; Al 1.58 1.58 -1.58; Al -1.58 -1.58 -1.58; Al 1.58 -1.58 1.58; Al -1.58 -1.58 1.58; Al -1.58 1.58 -1.58; Ru 0.00 0.00 2.92; Ru 0.00 0.00 -2.93; Ru 2.93 0.00 0.00; Ru 0.00 2.93 0.00; Ru -2.93 0.00 0.00; Ru 0.00 -2.93 0.00"}}, "on the Al site": {"solution energy, eV": {"against pure Al": {"r²SCAN": 3.13, "PBEsol": 2.91, "RPBE": 3.02, "optB86b-vdW": 2.91}, "Ru-rich": {"r²SCAN": 1.71, "PBEsol": 1.65, "RPBE": 1.75, "optB86b-vdW": 1.66}, "Al-rich": {"r²SCAN": 3.13, "PBEsol": 2.91, "RPBE": 3.02, "optB86b-vdW": 2.91}}, "agreement": "r²SCAN, PBEsol, RPBE and optB86b-vdW put its value against pure Al from 2.91 to 3.13 eV, a spread of 7% of r²SCAN's value.", "in r²SCAN": {"guest's nearest atoms' distances, Å": {"Ru": [2.65, 2.65, 2.65, 2.65, 2.65, 2.65, 2.65, 2.65], "Al": [2.99, 2.99, 3.0, 3.0, 3.0, 3.0]}, "guest's Bader charge, e": 0.19, "guest's Bader volume, Å³": 13.5, "guest's moment, μB": 0.0, "relaxation volume, Å³": 6.3, "those distances in the perfect crystal, Å": {"Ru": [2.58, 2.58, 2.58, 2.58, 2.58, 2.58, 2.58, 2.58], "Al": [2.98, 2.98, 2.98, 2.98, 2.98, 2.98]}, "guest's distance from the site, Å": 0.0, "largest move of a host atom, Å": 0.06, "strain energy of the fixed cell, eV": 0.02, "atoms around the guest (x y z from it, Å)": "Ru 1.53 -1.53 -1.53; Ru -1.53 -1.53 1.53; Ru -1.53 1.53 -1.53; Ru -1.53 -1.53 -1.53; Ru 1.53 1.53 -1.53; Ru -1.53 1.53 1.53; Ru 1.53 -1.53 1.53; Ru 1.53 1.53 1.53; Al 0.00 0.00 -2.99; Al 0.00 0.00 2.99; Al 0.00 3.00 0.00; Al 3.00 0.00 0.00; Al 0.00 -3.00 0.00; Al -3.00 0.00 0.00"}}}, "compared": {"Ru-rich": {"lowest of these sites": {"r²SCAN": "Ru site", "PBEsol": "Ru site", "RPBE": "Ru site", "optB86b-vdW": "Ru site"}, "each route's highest saddle over the guest on its lowest site, eV": {"by Ru vacancies": {"r²SCAN": 3.89, "PBEsol": 4.05, "RPBE": 3.62, "optB86b-vdW": 3.81}, "by Al vacancies": {"r²SCAN": 6.2, "PBEsol": 6.27, "RPBE": 5.57, "optB86b-vdW": 5.91}}, "lowest of these routes": {"r²SCAN": "by Ru vacancies", "PBEsol": "by Ru vacancies", "RPBE": "by Ru vacancies", "optB86b-vdW": "by Ru vacancies"}}, "Al-rich": {"lowest of these sites": {"r²SCAN": "Ru site", "PBEsol": "Ru site", "RPBE": "Ru site", "optB86b-vdW": "Ru site"}, "each route's highest saddle over the guest on its lowest site, eV": {"by Ru vacancies": {"r²SCAN": 2.47, "PBEsol": 2.8, "RPBE": 2.35, "optB86b-vdW": 2.55}, "by Al vacancies": {"r²SCAN": 10.48, "PBEsol": 10.03, "RPBE": 9.38, "optB86b-vdW": 9.68}}, "lowest of these routes": {"r²SCAN": "by Ru vacancies", "PBEsol": "by Ru vacancies", "RPBE": "by Ru vacancies", "optB86b-vdW": "by Ru vacancies"}}}, "notes_on_the_results": {"doubts": ["The route by Ru vacancies has doubts, which its own record lists.", "The route by Al vacancies has doubts, which its own record lists."]}, "run_times": ["r²SCAN relaxation of the perfect supercell, in our DFT code (108 atoms): 33 s on 16 vCPUs (AMD EPYC).", "r²SCAN single points at the full cutoff, on the fine mesh with a search for lower electronic states, and on the coarse mesh, in our DFT code (108 atoms): 963 s on 16 vCPUs (AMD EPYC).", "single points in PBEsol, RPBE, optB86b-vdW, in our DFT code (108 atoms): 70 s on 8 vCPUs (AMD EPYC).", "relaxations of a reference crystal or molecule in each functional, in our DFT code, 8 runs (1 to 2 atoms): 5 to 22 s each on 8 vCPUs (AMD EPYC, Intel Xeon 6975P-C, Intel Xeon Platinum 8488C).", "a search for single sites' forms with the learned potential PET-MAD-S 1.6, which only proposes structures, 2 runs (108 atoms): 81 to 102 s each on 4 vCPUs (AMD EPYC).", "r²SCAN relaxations of one site, in our DFT code, 2 runs (108 atoms): 45 to 59 s each on 8 vCPUs (Intel Xeon 6975P-C).", "r²SCAN single points at the full cutoff, on the fine mesh with a search for lower electronic states, and on the coarse mesh, in our DFT code, 2 runs (108 atoms): 49 to 54 s each on one H100.", "single points in PBEsol, RPBE, optB86b-vdW, in our DFT code, 2 runs (108 atoms): 10 to 18 s each on one H100."]}